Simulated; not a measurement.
{"formula": "DyBO3", "space_group": "P-1", "property": "lattice thermal conductivity", "of": {"temperature_K": 600}, "method": {"name": "the phonons' Boltzmann equation with three-phonon, four-phonon and isotope scattering, and wave-like tunnelling between branches, on forces from r²SCAN", "program": "Our DFT code, phono3py 4.13 and FourPhonon 1.3, with our own scripts for the force constants", "known_error": "In our test of r²SCAN near 300 K on 7 crystals with such strongly damped phonons, it was typically a factor of 1.4 from the measured value, and mostly too low."}, "notes": ["The conductivity is a mean over directions, for the perfect lattice as it is at 0 K, whether or not that survives to this temperature.", "The force constants were fitted to the forces in 142 randomly displaced supercells, with Born charges found by perturbation theory in our DFT code with r²SCAN.", "The strongest bonds set the cubic forces' share, which says little of a loosely held atom.", "The carriers' medians are weighted by the heat that each mode carries, and that of the free path needn't be the product of the other two. These medians follow whichever modes still carry the heat, so more scattering can raise them.", "Branches are counted from the lowest at each wavevector.", "The phonons' mesh has 343 wavevectors, and a listed mode's share of the heat is that of all its equivalent wavevectors together. The modes nearest Γ also stand for the longer waves that the mesh misses, so their shares, and those of the lowest frequencies, depend on the mesh.", "Tunnelling between branches is in the conductivity, and is left out of the shares of the heat and of the medians.", "The 4f levels of Dy, which scatter phonons and hold heat in a real crystal, are left out.", "An element's sites are numbered in the order in which the structure lists them.", "Wavevectors q are in the reciprocal axes of the conventional cell.", "Our tests of these vibrations against measurement had no crystal with a partly filled 4f shell in the core.", "The remaining notes are on the crystal's structure and ground state.", "The measured crystal that matches it was made under high pressure, and may be only metastable at normal pressure.", "A real form can lie above another if it is made at high pressure or temperature. DFT can also misrank two forms, as r²SCAN puts rutile above anatase, and hcp Co above bcc.", "Dy is calculated as trivalent, with its 4f electrons held in the core, so their moment and levels are left out. Its PAW file is pslibrary's, regenerated with an added f projector that was set by agreement with VASP.", "The gap in r²SCAN is usually too narrow, but the 4f levels that are left out, above all Pr's and Tb's, can really lie inside a wide gap, and make the real one narrower still."], "caution": "Some of these results are doubtful; see the notes after them.", "structure": {"cell": {"a": 6.109, "b": 6.35, "c": 6.354, "alpha": 92.3, "beta": 107.82, "gamma": 108.03}, "sites": [["Dy", "2i", 0.0542, 0.3435, 0.2712], ["Dy", "2i", 0.4396, 0.2209, 0.8189], ["B", "2i", 0.0225, 0.7863, 0.2386], ["B", "2i", 0.4853, 0.2675, 0.2793], ["O", "2i", 0.0355, 0.0243, 0.774], ["O", "2i", 0.0906, 0.3688, 0.6451], ["O", "2i", 0.1528, 0.7174, 0.1246], ["O", "2i", 0.3697, 0.385, 0.1274], ["O", "2i", 0.3815, 0.8392, 0.7958], ["O", "2i", 0.4451, 0.261, 0.4762]], "relaxed_in": "r²SCAN", "starting_structure": "a measured one from the Crystallography Open Database"}, "values": {"conductivity_W_per_m_K": 1.8, "conductivity_by_axis_W_per_m_K": {"a": 2.0, "b": 1.9, "c": 2.0}, "principal_conductivities_W_per_m_K": [1.4, 1.8, 2.4], "isotopically_pure_conductivity_W_per_m_K": 1.9, "conductivity_in_100_nm_grains_W_per_m_K": 1.7, "conductivity_by_axis_within_one_100_nm_grain_W_per_m_K": {"a": 1.8, "b": 1.7, "c": 1.8}, "frequency_below_which_heat_is_carried_in_100_nm_grains_cm-1": {"50%": 66, "90%": 273}, "percent_of_heat_by_the_lowest_three_branches_in_100_nm_grains": 66, "lattice_thermal_diffusivity_mm2_per_s": 0.58, "isochoric_heat_capacity_MJ_per_m3_K": 3.2, "heat_carriers": {"median_free_path_nm": 8.9, "median_speed_km_per_s": 2.8, "median_lifetime_ps": 2.8, "percent_of_heat_capacity_that_carries_half_the_heat": 0.64}, "frequency_below_which_heat_is_carried_cm-1": {"50%": 62, "90%": 244}, "percent_of_heat_by_frequency_cm-1": {"0 to 50": 35, "50 to 100": 37, "100 to 150": 11, "150 to 200": 4, "200 to 250": 2, "250 to 300": 2, "300 to 350": 2, "350 to 400": 2, "over 400": 4}, "percent_of_heat_by_branch": {"1": 21, "2": 28, "3": 21, "4": 2, "5": 3, "6": 3, "7 to 60": 22}, "modes_that_carry_the_most_heat": [{"branch": 3, "at": "q = (1/7, 0, 0)", "equivalent_wavevectors": 2, "frequency_cm-1": 44, "speed_km_per_s": 6.2, "lifetime_ps": 6.2, "percent_of_heat": 3.6}, {"branch": 3, "at": "q = (0, 0, 1/7)", "equivalent_wavevectors": 2, "frequency_cm-1": 51, "speed_km_per_s": 6.3, "lifetime_ps": 5.1, "percent_of_heat": 3.0}, {"branch": 1, "at": "q = (0, 0, 1/7)", "equivalent_wavevectors": 2, "frequency_cm-1": 19, "speed_km_per_s": 2.3, "lifetime_ps": 38, "percent_of_heat": 2.9}, {"branch": 3, "at": "q = (1/7, 0, −1/7)", "equivalent_wavevectors": 2, "frequency_cm-1": 66, "speed_km_per_s": 6.5, "lifetime_ps": 3.6, "percent_of_heat": 2.4}, {"branch": 2, "at": "q = (0, 0, 1/7)", "equivalent_wavevectors": 2, "frequency_cm-1": 24, "speed_km_per_s": 3.0, "lifetime_ps": 17, "percent_of_heat": 2.2}, {"branch": 2, "at": "q = (1/7, −1/7, 0)", "equivalent_wavevectors": 2, "frequency_cm-1": 34, "speed_km_per_s": 3.5, "lifetime_ps": 11, "percent_of_heat": 2.1}, {"branch": 3, "at": "q = (0, 1/7, 0)", "equivalent_wavevectors": 2, "frequency_cm-1": 49, "speed_km_per_s": 6.0, "lifetime_ps": 4.0, "percent_of_heat": 2.1}, {"branch": 3, "at": "q = (1/7, −1/7, 0)", "equivalent_wavevectors": 2, "frequency_cm-1": 65, "speed_km_per_s": 6.1, "lifetime_ps": 3.5, "percent_of_heat": 2.0}], "heat_capacity_weighted_anharmonic_linewidth_percent_of_frequency": 5.3, "cubic_forces_at_classical_thermal_displacements_percent_of_harmonic": 18, "four_phonon_percent_of_heat_carrying_phonons_scattering": 15, "tunnelling_percent_of_conductivity": 29}, "ground_state": {"method": "r²SCAN", "program": "our DFT code", "energy_above_hull_meV_per_atom": 23, "magnetic_order_without_4f_moments": "none"}, "notes_on_the_results": {"notes": ["The direction of the lowest principal value lies 30° from the normal to b and c.", "The conductivity would be 13% higher without four-phonon scattering, and unchanged in the relaxation-time approximation.", "Our own correction for the longest sound waves, which phono3py's mesh samples poorly, gives 12% of the conductivity.", "The grains' walls are taken to scatter every phonon. The conductivity in grains includes 0.54 W/(m K) of tunnelling, which was calculated again with the walls' scattering added to the modes' widths. The values by axis within one grain include tunnelling.", "Tunnelling isn't calculated again for the mean values without four-phonon scattering and with one isotope of each element, but is held at 0.54 W/(m K).", "By the fitted force constants, the lowest optical mode at Γ is 80 cm⁻¹, with 84% of its kinetic energy on Dy (60% on Dy1 and 24% on Dy2) and 14% on O; and the lowest mode of the waves that double the cell, at q = (0, 0, 1/2), is 46 cm⁻¹, with 81% of its kinetic energy on Dy (46% on Dy1 and 35% on Dy2) and 16% on O. A mode can be low because its atoms are heavy, so these shares needn't show which atom is held most loosely.", "At 600 K its phonons are strongly damped. Heat then also shifts their frequencies, which is left out, and can change the value by a third or more.", "A separate calculation of its harmonic spectrum, by frozen waves, found no imaginary mode at its own wavevectors.", "The remaining notes are on the crystal's structure and ground state.", "The crystal lies 23 meV per atom above another structure of this formula, one built by analogy with a form of ErBO₃, in space group C2/c."]}, "run_times": {"this_property": ["Drawing of randomly displaced supercells: 4 s on 4 vCPUs (Intel Xeon).", "Our DFT code, r²SCAN single point, 124 runs: from 7 s (80 atoms, 4 k-points) to 21 s (100 atoms, 2×2×2 k-mesh) on 16 vCPUs, summing to 24 min.", "Our DFT code, r²SCAN single point, 22 runs: from 16 s (60 atoms, 4 k-points) to 26 s (100 atoms, 2 k-points) on 4 vCPUs (AMD EPYC), summing to 7.0 min.", "Our DFT code, r²SCAN DFPT permittivity and Born charges with their ground state (20 atoms, 48 k-points): 78 s on 16 vCPUs (AMD EPYC).", "phono3py and FourPhonon, phonon Boltzmann transport with three-phonon scattering and randomly sampled four-phonon processes, after a fit of force constants to given forces (20 atoms, 343 three-phonon q-points): 17 min on 16 vCPUs (AMD EPYC).", "Together these used 12 vCPU-hours."]}}